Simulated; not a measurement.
{"formula": "Rb3H3P2O8", "space_group": "C2/m", "property": "Bader charges", "method": {"name": "r²SCAN, with Bader's analysis of the density", "program": "our DFT code", "known_error": "In our tests on over 100 crystals, our DFT code's and VASP's mean charges of an element differed by 0.01 e in the median, and by about 0.3 e at most, in perchlorates, where our DFT code's match a calculation with all the electrons."}, "notes": ["Sites are numbered by element in the order of the structure's list, and are given only where an element's atoms differ by 0.05 e or more.", "A Bader charge is not an oxidation state: in a salt it's usually smaller, and in an alloy it also counts how the atoms share the space.", "Our own script averages the atoms' charges, and gives any maximum of the density on a bond between two like atoms of a non-metal or metalloid to those atoms.", "The remaining notes are on the crystal's structure and ground state.", "The gap in r²SCAN is typically 20 to 30% too narrow, by our tests."], "structure": {"cell": {"a": 10.696, "b": 6.048, "c": 7.448, "beta": 108.81}, "sites": [["Rb", "2a", 0, 0, 0], ["Rb", "4i", 0.2361, 0, 0.6398], ["H", "2b", 0, 0.5, 0], ["H", "4h", 0, 0.2888, 0.5], ["P", "4i", 0.4022, 0, 0.2383], ["O", "4i", 0.2683, 0, 0.2642], ["O", "4i", 0.3952, 0, 0.0273], ["O", "8j", 0.0155, 0.291, 0.668]], "relaxed_in": "r²SCAN", "starting_structure": "a calculated one from the Open Quantum Materials Database"}, "values": {"mean_charges_e": {"Rb": 0.9, "H": 0.65, "P": 3.85, "O": -1.54}, "charges_of_unlike_sites_e": {"O1": -1.58, "O2": -1.53, "O3": -1.53}, "mean_basin_volumes_Å3": {"Rb": 26.0, "H": 1.1, "P": 2.9, "O": 17.5}}, "ground_state": {"method": "r²SCAN", "program": "our DFT code", "energy_above_hull_meV_per_atom": 0, "magnetic_order": "none"}, "run_times": {"this_property": ["Our DFT code, r²SCAN single point with Bader charges (16 atoms, 180 k-points): 8 s on 16 vCPUs (Intel Xeon)."]}}